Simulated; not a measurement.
{"material": "amorphous B₆₉H₂₅Si₆ at 1.876 g/cm³", "family": "covalent amorphous films", "design": {"base": "B", "second": "H", "second_percent": 25, "third": "Si", "third_percent": 6, "fourth": null, "fourth_percent": 0, "packing": 87}, "nominal_atomic_percent": {"B": 69.0, "H": 25.0, "Si": 6.0}, "method": "One cell of this glass, which learned potentials quenched from the melt and DFT then relaxed. One cell's values scatter about the glass's. Springs hindered gas molecules from forming while it was hot, and where there is Si they also hinder any O from bonding to C or H. The density is an input. So fast a quench leaves far more dangling bonds than a real film has, and the composition may really crystallise or unmix. VASP then calculated the cells in r²SCAN+rVV10 at one k-point, without spin. A cell counts as relaxed if no force is over 0.15 eV/Å. A learned potential proposes how the ions follow a strain or a field, and directions in which it slides are pinned. That can leave one cell's modulus a fifth too high. The moduli are Voigt's averages, an upper bound. Neighbours are counted within 0.4 Å of the sum of their covalent radii but not across four-membered rings, and their means are over the atoms other than hydrogen. The mean bond length averages each kind of bond's median, and leaves out bonds to hydrogen. The formation energy is from the elements' crystals and molecules, whose runs had their own cutoff and k-meshes, with no correction. The electrons' responses are plain r²SCAN's. The spectrum is of independent electrons on a finer mesh, with the empty bands raised by HSE06's shift. The index is at 633 nm, from ε∞ in a finite field, with that spectrum's dispersion. A defect's absorption can pull a cell's index below √ε∞.", "check_against_measurements": {"summary": "Against measurements on deposited films, at their measured densities, this method's mean error, and its root-mean-square error in a change, were: Young's modulus 15% high and 31% (9 cases, and 4 with no value); index 31% high and 76% (10 cases, and 7 with no value); dielectric constant κ 4% low and 23% (13 cases, and 1 with no value). Over amorphous materials of all sorts, they were 1% high and 2% for 50 bond lengths, and 1% high and 13% for 53 coordination numbers. The index did no better than predicting no change. No formation energy or thermal conductivity was compared.", "properties": {"Young's modulus": {"bar": "missed, with an error in a change of 31%, against a bar of 22% and 143% for predicting no change", "least_change_taken_as_resolved": "37%"}, "dielectric constant κ": {"bar": "missed, with an error in a change of 23%, against a bar of 15% and 40% for predicting no change", "least_change_taken_as_resolved": "27%"}, "mean bond length": {"bar": "missed, with an error in a change of 2.7% among films, against a bar of 2% and 22% for predicting no change", "least_change_taken_as_resolved": "4%"}, "mean coordination number": {"bar": "missed, with an error in a change of 13% (15% among films), against a bar of 10% and 69% for predicting no change", "least_change_taken_as_resolved": "17%"}}, "failed": {"refractive index": "an error in a change of 76%, against a bar of 3.5% and 18% for predicting no change"}}, "atoms_in_the_cell": {"B": 82, "H": 30, "Si": 7}, "density_g_per_cm3": 1.876, "youngs_modulus_gpa": 152.087, "mean_coordination": 5.787, "mean_bond_length_angstrom": 1.812, "formation_energy_ev_per_atom": 0.09, "pressure_gpa": 0.979, "bulk_modulus_gpa": 93.863, "shear_modulus_gpa": 61.827, "hse06_gap_between_levels_at_gamma_ev": 0.723, "failures": ["It gave no response to a field. Its gap in r²SCAN is under 0.25 eV, which is too narrow for a finite field."], "structure_from_the_learned_potential": {"cubic_cell_side_angstrom": 9.951, "positions_angstrom": {"B": [[3.068, 7.495, 5.831], [4.587, 0.946, 1.834], [9.311, 2.348, 7.285], [9.784, 1.029, 5.446], [8.332, 1.425, 4.429], [4.569, 7.842, 6.606], [1.122, 6.892, 0.85], [1.24, 9.296, 9.176], [3.595, 9.277, 5.844], [5.506, 5.244, 9.692], [1.921, 9.82, 0.757], [6.104, 6.165, 1.108], [4.367, 2.92, 8.887], [6.725, 7.715, 0.435], [6.868, 6.217, 9.434], [8.03, 1.804, 6.073], [9.428, 3.512, 4.635], [4.426, 6.517, 5.418], [1.005, 4.674, 6.72], [8.535, 2.743, 3.277], [4.55, 8.04, 2.823], [0.978, 1.775, 6.645], [1.382, 3.073, 9.426], [3.803, 7.54, 9.905], [1.882, 3.206, 6.2], [3.443, 2.3, 1.745], [8.848, 7.888, 2.43], [6.904, 2.702, 0.501], [5.241, 8.559, 9.764], [1.021, 4.196, 4.993], [2.321, 8.586, 4.774], [5.231, 6.94, 3.95], [8.498, 3.495, 6.169], [3.383, 7.075, 4.025], [7.632, 3.016, 4.807], [2.26, 8.195, 0.228], [4.689, 0.303, 4.702], [5.232, 1.325, 8.53], [5.417, 9.132, 5.79], [4.384, 6.038, 0.69], [9.364, 4.28, 7.419], [6.211, 1.298, 1.389], [9.344, 6.599, 1.387], [5.666, 8.788, 4.025], [4.025, 3.66, 0.871], [5.677, 6.116, 8.19], [1.72, 8.492, 1.989], [8.532, 3.517, 0.414], [2.968, 8.605, 3.121], [4.351, 9.745, 3.077], [6.182, 2.725, 8.851], [6.593, 1.164, 9.615], [0.774, 0.161, 1.985], [5.046, 7.566, 1.283], [0.518, 7.204, 2.558], [9.072, 9.509, 1.771], [7.202, 5.26, 2.201], [0.863, 3.207, 7.726], [0.205, 8.855, 2.978], [2.901, 2.583, 0.054], [6.14, 5.851, 3.135], [9.514, 4.911, 5.744], [3.053, 0.054, 4.173], [7.758, 3.664, 1.908], [0.351, 3.238, 0.721], [5.509, 3.654, 0.13], [5.217, 2.748, 1.865], [3.245, 0.918, 0.7], [9.554, 7.033, 9.742], [3.615, 1.335, 9.017], [0.079, 0.204, 0.3], [4.97, 0.318, 0.073], [5.879, 7.514, 5.443], [9.536, 8.66, 9.164], [9.499, 3.555, 2.106], [4.685, 7.592, 8.307], [1.033, 7.595, 9.072], [0.876, 2.401, 4.963], [8.411, 8.061, 0.724], [8.807, 4.988, 1.58], [4.086, 6.068, 8.946], [6.383, 7.715, 8.67]], "H": [[1.643, 5.556, 7.14], [7.997, 7.648, 3.208], [4.051, 3.624, 7.992], [4.372, 5.366, 5.711], [6.222, 9.708, 6.42], [1.742, 5.882, 0.904], [7.534, 0.451, 4.182], [5.365, 0.866, 7.461], [5.959, 5.514, 7.209], [6.73, 3.302, 7.978], [1.029, 4.224, 0.01], [3.069, 3.188, 6.207], [1.452, 6.987, 8.158], [9.433, 8.028, 5.688], [7.464, 0.444, 9.241], [2.791, 6.167, 3.546], [1.676, 4.727, 4.163], [3.669, 4.957, 1.29], [7.109, 8.269, 7.92], [8.886, 8.974, 8.224], [2.24, 7.034, 6.522], [3.29, 9.895, 6.883], [2.662, 2.587, 2.684], [6.726, 8.994, 3.501], [7.187, 1.209, 6.636], [5.099, 1.405, 4.898], [8.995, 5.937, 5.449], [0.849, 6.455, 3.403], [6.979, 7.191, 5.755], [3.183, 5.458, 8.488]], "Si": [[1.661, 1.304, 3.477], [0.344, 9.008, 4.986], [2.139, 0.581, 7.843], [7.742, 0.74, 2.54], [8.605, 5.319, 9.08], [6.278, 3.757, 3.383], [9.394, 1.945, 9.299]]}}, "structure_relaxed_by_dft": {"cubic_cell_side_angstrom": 9.951, "positions_angstrom": {"B": [[3.074, 7.595, 5.826], [4.554, 0.938, 1.796], [9.338, 2.316, 7.294], [9.729, 1.136, 5.456], [8.256, 1.382, 4.427], [4.618, 7.914, 6.618], [1.108, 6.806, 0.917], [1.199, 9.212, 9.159], [3.661, 9.319, 5.864], [5.589, 5.226, 9.713], [1.884, 9.753, 0.755], [6.118, 6.179, 1.131], [4.348, 2.89, 8.871], [6.706, 7.753, 0.501], [6.959, 6.313, 9.501], [8.015, 1.859, 6.072], [9.444, 3.494, 4.464], [4.467, 6.601, 5.461], [1.046, 4.683, 6.617], [8.423, 2.68, 3.253], [4.557, 8.035, 2.833], [1.014, 1.77, 6.602], [1.352, 3.051, 9.373], [3.811, 7.495, 9.886], [1.896, 3.219, 6.123], [3.379, 2.29, 1.692], [8.859, 7.892, 2.517], [6.914, 2.639, 0.461], [5.217, 8.575, 9.783], [1.006, 4.164, 4.9], [2.326, 8.713, 4.846], [5.295, 7.011, 3.978], [8.466, 3.535, 6.175], [3.455, 7.106, 4.01], [7.662, 3.036, 4.771], [2.228, 8.102, 0.258], [4.714, 0.344, 4.682], [5.2, 1.287, 8.514], [5.479, 9.22, 5.76], [4.414, 6.02, 0.685], [9.432, 4.283, 7.34], [6.189, 1.301, 1.396], [9.348, 6.578, 1.49], [5.666, 8.827, 3.99], [4.037, 3.656, 0.813], [5.811, 6.13, 8.203], [1.734, 8.498, 2.027], [8.476, 3.458, 0.323], [2.983, 8.643, 3.131], [4.335, 9.768, 3.052], [6.195, 2.682, 8.839], [6.573, 1.139, 9.593], [0.74, 0.147, 1.998], [5.019, 7.564, 1.29], [0.548, 7.19, 2.593], [9.048, 9.484, 1.828], [7.143, 5.196, 2.204], [0.914, 3.223, 7.657], [0.21, 8.833, 3.036], [2.864, 2.558, 0.027], [6.227, 5.936, 3.19], [9.496, 4.908, 5.685], [3.051, 0.11, 4.116], [7.747, 3.666, 1.885], [0.268, 3.232, 0.656], [5.514, 3.643, 0.088], [5.156, 2.719, 1.863], [3.193, 0.906, 0.67], [9.419, 6.975, 9.823], [3.581, 1.318, 8.966], [0.06, 0.136, 0.321], [4.936, 0.303, 0.043], [5.914, 7.561, 5.494], [9.494, 8.587, 9.231], [9.469, 3.569, 2.136], [4.743, 7.588, 8.29], [0.973, 7.475, 9.148], [0.902, 2.394, 4.881], [8.376, 8.058, 0.836], [8.821, 5.094, 2.025], [4.182, 6.03, 8.922], [6.415, 7.753, 8.708]], "H": [[1.687, 5.594, 6.962], [8.012, 7.619, 3.305], [4.049, 3.595, 7.973], [4.424, 5.454, 5.782], [6.317, 9.78, 6.365], [1.702, 5.773, 0.952], [7.403, 0.484, 4.355], [5.366, 0.859, 7.435], [6.113, 5.565, 7.207], [6.74, 3.237, 7.94], [0.958, 4.19, 0.012], [3.084, 3.221, 6.089], [1.36, 6.833, 8.238], [9.392, 8.188, 5.78], [7.462, 0.429, 9.239], [2.894, 6.168, 3.545], [1.615, 4.699, 4.036], [3.691, 4.936, 1.278], [7.112, 8.362, 7.978], [8.832, 8.89, 8.295], [2.297, 7.154, 6.593], [3.356, 0.052, 6.861], [2.616, 2.616, 2.646], [6.748, 9.067, 3.401], [7.162, 1.325, 6.678], [5.13, 1.461, 4.845], [8.968, 5.924, 5.362], [0.874, 6.481, 3.48], [7.002, 7.226, 5.835], [3.314, 5.386, 8.434]], "Si": [[1.682, 1.328, 3.397], [0.342, 9.101, 5.021], [2.117, 0.522, 7.794], [7.588, 0.548, 2.619], [8.597, 5.111, 9.046], [6.276, 3.729, 3.356], [9.413, 1.837, 9.309]]}}, "run_times": ["melt and quenches on learned NEPs in LAMMPS, and an anneal on PET-MAD-S 1.6, 6 runs (119 to 122 atoms): 7,757 to 9,946 s each on 4 vCPUs (AMD EPYC).", "r²SCAN+rVV10 relaxation in VASP, 6 runs (119 to 122 atoms): 357 to 863 s each on 16 vCPUs (AMD EPYC, Intel Xeon).", "r²SCAN response to a field in VASP, 3 runs (119 to 122 atoms): 825 to 1,260 s each on 16 vCPUs (AMD EPYC).", "r²SCAN+rVV10 force constants in VASP, 2 runs (119 to 122 atoms): 350 to 499 s each on 16 vCPUs (AMD EPYC, Intel Xeon).", "r²SCAN+rVV10 elastic constants in VASP, 4 runs (119 to 122 atoms): 706 to 1,082 s each on 16 vCPUs (AMD EPYC, Intel Xeon).", "HSE06 levels in VASP, 4 runs (119 to 122 atoms): 48 to 148 s each on 16 vCPUs (AMD EPYC, Intel Xeon).", "r²SCAN optical spectrum in VASP, 4 runs (119 to 122 atoms): 239 to 310 s each on 16 vCPUs (AMD EPYC).", "r²SCAN+rVV10 force constants in VASP, with no result: 254 s on 16 vCPUs (Intel Xeon).", "r²SCAN+rVV10 elastic constants in VASP, with no result, 2 runs: 479 to 791 s each on 16 vCPUs (AMD EPYC).", "r²SCAN response to a field in VASP, with no result: 54 s on 16 vCPUs (Intel Xeon)."]}